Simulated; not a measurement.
{"property": "binding of a point defect to a dislocation", "host": "AlAs", "host_structure": "zinc-blende", "dislocation": "90° Shockley partial", "burgers_vector": "1/6⟨112⟩, 2.32 Å long", "line": "⟨110⟩", "glide_plane": "{111}", "core": "Al core", "form": "glide set, with the double-period reconstruction", "defect": "interstitial Ni", "series": ["Interstitials at the 90° Shockley partial (Al core; double period) in AlAs, by defect", "Interstitial Ni at the dislocations of AlAs, by dislocation"], "definition": "The defect's energy in the perfect crystal less that at its best place found at the core, each over the same cell without it, so that a positive value means attraction. The defect is defined by the atoms added and removed, and may take any shape. The main value has the Fermi level at the middle of each method's own gap, and on each side the charge that HSE06 makes stable there, among those found. The cores' own bands keep their filling.", "cell": "A periodic cell of 576 atoms, 16.1 Å long along the line, has two straight dislocations of opposite sign, joined by a ribbon of intrinsic stacking fault. Each lies 20 Å from the nearest other, and the cell was strained to cancel its mean stress, except along the line. The two cores are chemically unlike, and can carry opposite charges, which shifts each one's electrostatic potential. One dislocation takes the defect.", "method": "Plane-wave PAW DFT in our DFT code, at 0 K, with no vibrations or spin–orbit coupling. Every run has a cutoff of 330 eV (the middle of its fade, and below the program's default for many elements), with our DFT code's larger frozen core for As, and Gaussian smearing of 0.01 eV. r²SCAN relaxed the structures, at its own lattice. The values in HSE06 and a dielectric-dependent r²SCAN hybrid (12.1% exact exchange, which is 1/ε∞ in r²SCAN) are single points on those. Each supercell's energy follows our DFT code's search for lower electronic states, magnetic ones included. The reference is a perfect supercell of 576 atoms with the same length along the line. Forces are under 0.02 eV/Å, at the k-point (¼, ¼, ¼). Charged cells have Kumagai and Oba's correction, with r²SCAN's static permittivity (a mean of 10.3), and the two cells are aligned by the potential at the atoms farthest from the cores. A charge counts only where our own test finds its carriers bound to the defect, and not spread through the cell or along a core. A carrier that only a hybrid's own relaxation would trap is missed.", "search": "At the core the learned potential PET-OMat made 96 relaxations, from unlike hollows and other places and from random leaps. At each charge of the main search another learned potential relaxed 76 starts. In 216 more in all, the interstitial had changed places with a near atom. DFT relaxed 25 structures: the lowest of those, and at other charges its own lowest and some with a bond opened. The perfect crystal was searched likewise, with 11 in DFT.", "known_errors": "This kind of calculation missed its small check against measurements. In Si, r²SCAN binds neutral O 44% and neutral B 90% more strongly than measured, and neutral Au 53% more weakly, though measurements average over sites. A weaker check of sites, mostly against images of nitride alloys, passed with 9 of 10: in eight cases in GaN, AlN and diamond (four from one experiment) r²SCAN puts the solute on the observed side of the core, as its size alone would, and in GaN it picks the dislocation that gathers more Al, but not the one that gathers more Mg. Binding energies in other hosts, and the charge levels, are unchecked. In 15 repeats, a cell with 1.8 times the atoms changed r²SCAN's binding by 0.025 eV (3%) on average, and by up to 0.08 eV (20%) for a charged dopant in GaAs. In 5, a longer line changed it by 0.016 eV (1%) on average. In 29 random cases, two searches from different seeds, one twice as wide and neither with exchanges of atoms, gave main values within 0.05 eV in 25. For a vacancy and an interstitial in SiC they differed by 0.6 and 0.7 eV (19 and 66%). In 6 cases the energy at some charge differed by over 0.1 eV, so the other charges and the levels are less sure. On 67 bindings in 14 semiconductors, r²SCAN in VASP differed by 0.024 eV (2%) on average, and at most by 0.18 eV (43%), for Cu in InP. That leaves out five in which VASP ended in another spin state, and those in which it gave no value. In 58 tests of r²SCAN, PBEsol and RPBE on small cells, these settings gave forces within 0.5% of those at 600 eV with the default cores.", "doubts": ["A charged defect's binding here includes the electrostatic potential of a charged line, which depends on the distance to the other core, and in a real crystal on its screening."], "charge": {"at_the_core": 1, "in_the_perfect_crystal": 0}, "binding_energy_eV": {"r²SCAN": 1.0, "HSE06": 1.18, "dielectric-dependent r²SCAN hybrid": 1.16}, "agreement": "All find attraction. They span 0.18 eV, or 16% of their mean size.", "by_charge": {"+3": {"r²SCAN at the core": "3 Al + 3 As at 2.31–2.59 Å, 1.0 μB, but not stable while the clean core is neutral, so the core itself may hold these carriers", "r²SCAN in the perfect crystal": "not calculated"}, "+2": {"r²SCAN at the core": "3 Al + 3 As at 2.31–2.60 Å, 0.0 μB", "r²SCAN in the perfect crystal": "4 As + 6 Al at 2.41–2.97 Å, 2.0 μB, and metastable, as freeing carriers to a band gains 0.21 eV"}, "+1": {"r²SCAN at the core": "4 Al + 2 As at 2.34–2.63 Å, 1.0 μB", "r²SCAN in the perfect crystal": "3 As + 3 Al at 2.32–2.57 Å, 1.0 μB", "binding_eV": {"r²SCAN": 1.51, "HSE06": 1.33}}, "0": {"r²SCAN at the core": "4 Al + 2 As at 2.30–2.54 Å, 0.0 μB", "r²SCAN in the perfect crystal": "3 As + 3 Al at 2.38–2.46 Å, 0.0 μB", "binding_eV": {"r²SCAN": 0.64, "HSE06": 0.53}}, "−1": {"r²SCAN at the core": "not calculated", "r²SCAN in the perfect crystal": "leaves electrons in a band"}, "−2": {"r²SCAN at the core": "changes the other dislocation's bonds, probably by passing carriers to it", "r²SCAN in the perfect crystal": "4 Al + 3 As at 2.34–2.46 Å, 0.0 μB, and metastable, as freeing carriers to a band gains 0.47 eV"}}, "charge_levels": {"about": "Transitions between the charges that count, in eV above the perfect crystal's valence edge, so with no shallow, hydrogen-like ones. HSE06 has only the charges that r²SCAN makes stable, or nearly so, in or near its gap, at the core or in the crystal. The core's are given only within the window in which the clean core stays neutral, as judged by the clean array's bands and by opening a bond to trap two carriers. Here it's narrowed by a deeper trap, which separate runs found by relaxing a guest's charged form without the guest.", "r²SCAN": {"crystal's_gap": 1.81, "in_the_perfect_crystal": {"+1/0": 0.39}, "window": [0.81, 1.29], "at_the_core": {"+2/+1": 0.94}, "binding_eV_with_the_Fermi_level_at_the_window's_ends": [1.23, 0.64]}, "HSE06": {"crystal's_gap": 2.09, "in_the_perfect_crystal": {"+1/0": 0.89}, "window": [0.97, 1.68], "at_the_core": "none found", "binding_eV_with_the_Fermi_level_at_the_window's_ends": [1.27, 0.54]}}, "by_place": {"about": "r²SCAN's binding at each unlike place that it relaxed, with the charge 0 there and in the perfect crystal.", "columns": ["x from the core's middle (Å)", "y", "the clean site's volume (% over the crystal's)", "nearest atoms", "binding (eV)"], "rows": [[-0.8, 1.2, 0.8, "4 Al + 2 As at 2.30–2.54 Å", 0.64], [-1.4, -1.2, 4.2, "3 Al + 2 As at 2.31–2.41 Å", 0.53], [0.6, 1.0, 1.3, "2 As + 3 Al at 2.29–2.37 Å", 0.52]]}, "structures_in_r²SCAN": {"about": "Of the main states. Atoms are given in Å from the guest, with z along the line, and at the core y normal to {111}. The crystal's nearest neighbours are 2.46 Å apart. An interstitial's clean site is the six nearest atoms of the clean cell. A Löwdin charge depends on its basis, and suits only a comparison of the two places.", "clean_core": {"period_ang": 8.03, "in_8.03_ang_of_line": {"rings_of_3_4_5_or_7_atoms": {"5": 4, "7": 8}, "atoms_without_their_four_usual_neighbours": {"Al bonded to 1 Al and 3 As": 4}}, "shortest_and_longest_bonds_ang": {"Al–As": [2.4, 2.6], "Al–Al": [2.57, 2.58]}, "least_and_greatest_bond_angle_deg": [92, 136]}, "at_the_core": {"ang_from_the_core's_middle": 1.6, "side": "the extra half-plane's (compressed)", "clean_site's_Voronoi_volume_percent_over_the_crystal's": 0.8, "electron's_potential_energy_at_the_clean_site_over_the_far_atoms'_eV": 0.76, "nearest_atoms": "4 Al + 2 As at 2.34–2.63 Å", "host_atoms_that_moved_over_0.3_bonds": 0, "Lowdin_charge_e": 0.56, "moment_added_to_the_cell_muB": 1.0, "guest's_Hirshfeld_moment_muB": 0.52, "charge_correction_eV": 0.07, "atoms": ["Ni 0.00 0.00 0.00", "Al 0.39 -0.62 2.22", "Al -2.12 -0.69 0.77", "As 1.66 -1.68 0.35", "As 0.85 1.71 -1.44", "Al 1.51 -0.68 -2.04", "Al -0.25 2.53 0.66", "As -2.55 1.74 0.63", "As 0.88 1.73 2.67", "As -3.18 -1.66 -1.25", "As 0.07 -1.69 -3.73", "Al -2.22 -0.88 -3.35", "Al 3.98 -0.85 0.69", "Al 1.02 -4.07 0.59", "Al 3.15 2.52 -1.35", "Al -0.29 2.49 -3.46"]}, "in_the_perfect_crystal": {"nearest_atoms": "3 As + 3 Al at 2.38–2.46 Å", "host_atoms_that_moved_over_0.3_bonds": 0, "Lowdin_charge_e": 0.46, "moment_added_to_the_cell_muB": 0.0, "relaxation_volume_from_the_cell's_pressure_ang3": 4.2, "atoms": ["Ni 0.00 0.00 0.00", "As -0.34 1.14 -2.06", "As 0.85 -2.22 0.00", "As -0.34 1.14 2.06", "Al -1.54 1.91 0.00", "Al -0.38 -1.36 -2.01", "Al -0.38 -1.36 2.01", "As 3.13 1.10 0.00", "Al 1.99 1.94 -2.02", "Al 1.99 1.94 2.02", "Al 3.15 -1.36 0.00", "As -2.69 -2.19 -2.01", "As -3.86 1.10 0.00", "As -2.69 -2.19 2.02", "Al -3.83 -1.35 0.00"]}}, "run_times": ["r²SCAN relaxation of the host alone in the dipole's cell, with a search for lower electronic states, in our DFT code (576 atoms): 30 s on one H100.", "a search of a defect's sites and shapes, with the learned potential PET-OMat, 2 runs (576 atoms): 152 to 181 s each on 16 vCPUs (Intel Xeon).", "r²SCAN relaxation of the defect in the dipole's cell, with a search for lower electronic states, in our DFT code, 25 runs (577 atoms): 52 to 104 s each on one H100.", "relaxations with a learned potential, and not DFT, 16 runs (577 atoms): 5 to 15 s each on one shared H100.", "HSE06 single point of the defect in the dipole's cell, with a search for lower electronic states, in our DFT code, 4 runs (577 atoms): 78 to 295 s each on one H100.", "HSE06 single point of the host alone in the dipole's cell, with a search for lower electronic states, in our DFT code (576 atoms): 49 s on one H100.", "r²SCAN relaxation of carriers that the clean core traps, in the dipole's cell, with a search for lower electronic states, in our DFT code, 2 runs (576 atoms): 29 to 52 s each on one H100.", "HSE06 single point of carriers that the clean core traps, in the dipole's cell, with a search for lower electronic states, in our DFT code (576 atoms): 49 s on one H100.", "dielectric-dependent r²SCAN hybrid single point of the defect in the dipole's cell, with a search for lower electronic states, in our DFT code (577 atoms): 99 s on one H100.", "dielectric-dependent r²SCAN hybrid single point of the host alone in the dipole's cell, with a search for lower electronic states, in our DFT code (576 atoms): 77 s on one H100.", "r²SCAN relaxation of the host alone in the perfect supercell, with a search for lower electronic states, in our DFT code (576 atoms): 24 s on one H100.", "r²SCAN relaxation of the defect in the perfect supercell, with a search for lower electronic states, in our DFT code, 11 runs (577 atoms): 42 to 114 s each on one H100.", "HSE06 single point of the defect in the perfect supercell, with a search for lower electronic states, in our DFT code, 4 runs (577 atoms): 68 to 582 s each on one H100.", "HSE06 single point of the host alone in the perfect supercell, with a search for lower electronic states, in our DFT code (576 atoms): 50 s on one H100.", "dielectric-dependent r²SCAN hybrid single point of the defect in the perfect supercell, with a search for lower electronic states, in our DFT code (577 atoms): 90 s on one H100.", "dielectric-dependent r²SCAN hybrid single point of the host alone in the perfect supercell, with a search for lower electronic states, in our DFT code (576 atoms): 72 s on one H100."]}